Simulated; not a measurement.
{"formula": "AgSbF4", "space_group": "I4_1md", "property": "band gap", "method": {"name": "HSE06, without phonons or spin–orbit coupling, but for the values that name the coupling", "program": "our DFT code", "known_error": "In our tests on 80 compounds of Cu or Ag, HSE06 missed the measured gap by 0.35 eV on average, and was usually too narrow."}, "notes": ["HSE06's band edges were sought on its k-mesh, at points where the ground state's bands lie at or near their edges, and where its own levels pointed to a narrower gap. So a place that symmetry doesn't fix is usually taken from those bands, and is only rough.", "The change that spin–orbit coupling makes to the gap is from HSE06 made self-consistent with it.", "Coordinates of k are in the reciprocal axes of the conventional cell."], "values": {"band_gap_eV": 3.51, "gap_type": "indirect", "valence_top_at": "Γ", "conduction_bottom_at": "near k = (0.21, 0.21, 0.54)", "least_direct_gap_eV": 3.92, "least_direct_gap_at": "near k = (0, 0, 0.42)", "band_gap_with_spin_orbit_eV": 3.5, "least_direct_gap_with_spin_orbit_eV": 3.92}, "structure": {"cell": {"a": 8.465, "c": 6.183}, "sites": [["Ag", "4a", 0, 0, 0], ["Sb", "4a", 0, 0, 0.4408], ["F", "8b", 0, 0.2385, 0.4941], ["F", "8b", 0, 0.3442, 0.928]], "relaxed_in": "r²SCAN", "starting_structure": "a calculated one from the Alexandria database"}, "ground_state": {"method": "r²SCAN", "program": "our DFT code", "energy_above_hull_meV_per_atom": 102, "band_gap_eV": 2.67, "band_gap_with_spin_orbit_eV": 2.66, "magnetic_order": "none"}, "repeats": [{"of": "relaxation and ground state", "report": ["VASP relaxed AgSbF₄ again in r²SCAN, from our DFT code's structure but with its own starting spins, with VASP's own PAW files and energies of the elements. Our DFT code's values are in brackets.", "It has space group I4_1md, with a = 8.454 Å (8.465 Å), c = 6.193 Å (6.183 Å), and no atom shifted by more than 0.010 Å within the cell.", "Formation energy: −1.993 eV per atom (−1.990).", "Volume: 18.44 Å³ per atom (18.46).", "Gap in HSE06: 3.49 eV (3.51).", "Gap in r²SCAN: 2.65 eV (2.67).", "For the gap, VASP ran HSE06 on a coarse k-mesh. Its gap is corrected by the change in our DFT code's from that mesh to the ground state's, which is under 0.01 eV."], "run_times": {"this_calculation": ["The learned potential PET-OMat, finite-difference Hessian to precondition DFT's relaxation, 2 runs (12 atoms): 11 s each on 4 vCPUs (AMD EPYC).", "Our DFT code, HSE06 single point with band energies (12 atoms, 3×3×3 k-mesh, bands at 3 k-points): 17 s on 16 vCPUs (AMD EPYC)."]}}], "run_times": {"this_property": ["Our DFT code, HSE06 single point with band energies, 2 runs (12 atoms): 17 s (3×3×3 k-mesh, bands at 2 k-points) and 24 s (45 k-points, bands at 4 k-points) on 16 vCPUs (AMD EPYC).", "Our DFT code, HSE06+SOC single point with band energies (12 atoms, 3×3×3 k-mesh, bands at 2 k-points): 1.9 min on 16 vCPUs (AMD EPYC).", "Together these used 41 vCPU-minutes."]}}